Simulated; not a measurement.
{"formula": "Gd7YO12", "space_group": "I2_12_12_1", "property": "Raman spectrum", "method": {"name": "harmonic modes at Γ, from force constants by displacements in r²SCAN, and Born charges and Raman tensors by perturbation theory in PBEsol, with Placzek's formula for a powder's areas at 532 nm and 300 K, off resonance", "program": "The DFT code, with our own scripts for the modes, their symmetries and their areas", "known_error": "In our tests on 11 magnets with a gap, ten of them with a U, half of 62 measured Raman lines were met within 1.2%, and nine in ten within 3.8%."}, "notes": ["Strongest means of largest area. Widths aren't calculated, and a narrow line may stand taller.", "At third order the DFT code takes a magnet only in a GGA without a U, whose gap is usually far too narrow, and the response may then be several times too large. So the lines' areas, the permittivity and any longitudinal frequency are unsettled, and nothing that rests on them counts as a value.", "Only a few kinds of bond are examined in naming a mode's motion, so it may also stretch others.", "Scattering by magnons is left out.", "The remaining notes are on the crystal's structure and ground state.", "The gap in r²SCAN is typically 20 to 30% too narrow, by our tests.", "r²SCAN can choose the wrong magnetic order, or give one to a crystal that really has none."], "caution": "Some of these results are doubtful; see the notes after them.", "structure": {"cell": {"a": 10.778, "b": 10.773, "c": 10.782}, "sites": [["Gd", "4a", 0.2183, 0, 0.25], ["Gd", "4a", 0.7194, 0, 0.25], ["Gd", "4b", 0.25, 0.7814, 0], ["Gd", "4c", 0, 0.25, 0.2177], ["Gd", "4c", 0, 0.25, 0.7192], ["Gd", "8d", 0.0003, 0.0013, 0.9992], ["Y", "4b", 0.25, 0.2821, 0], ["O", "8d", 0.0988, 0.1401, 0.3707], ["O", "8d", 0.1013, 0.3574, 0.8716], ["O", "8d", 0.1293, 0.0992, 0.6412], ["O", "8d", 0.1298, 0.4003, 0.1392], ["O", "8d", 0.1407, 0.3711, 0.5994], ["O", "8d", 0.1423, 0.131, 0.098]], "relaxed_in": "r²SCAN", "starting_structure": "a guess, made by putting other elements into another crystal's structure, and relaxing or resizing it with learned potentials"}, "values": {"lines_allowed_by_symmetry": 117, "strongest_line_cm-1": null, "strongest_line_percent_of_area": null, "strongest_line_efficiency_1e-9_per_cm_per_sr": null, "total_efficiency_1e-9_per_cm_per_sr": null, "lines": [{"frequency_cm-1": 80, "symmetry": "A", "area_percent_of_strongest": null, "kinetic_energy_and_motion": "Gd 95%"}, {"frequency_cm-1": 85, "symmetry": "B2", "area_percent_of_strongest": null, "kinetic_energy_and_motion": "Gd 95%"}, {"frequency_cm-1": 86, "symmetry": "B3", "area_percent_of_strongest": null, "kinetic_energy_and_motion": "Gd 94%"}, {"frequency_cm-1": 87, "symmetry": "B1", "area_percent_of_strongest": null, "kinetic_energy_and_motion": "Gd 92%"}, {"frequency_cm-1": 94, "symmetry": "A", "area_percent_of_strongest": null, "kinetic_energy_and_motion": "Gd 96%"}, {"frequency_cm-1": 95, "symmetry": "B2", "area_percent_of_strongest": null, "kinetic_energy_and_motion": "Gd 95%"}, {"frequency_cm-1": 96, "symmetry": "B3", "area_percent_of_strongest": null, "kinetic_energy_and_motion": "Gd 93%"}, {"frequency_cm-1": 97, "symmetry": "A", "area_percent_of_strongest": null, "kinetic_energy_and_motion": "Gd 89%"}, {"frequency_cm-1": 102, "symmetry": "B3", "area_percent_of_strongest": null, "kinetic_energy_and_motion": "Gd 91%"}, {"frequency_cm-1": 102, "symmetry": "B1", "area_percent_of_strongest": null, "kinetic_energy_and_motion": "Gd 87%"}, {"frequency_cm-1": 103, "symmetry": "B2", "area_percent_of_strongest": null, "kinetic_energy_and_motion": "Gd 87%"}, {"frequency_cm-1": 105, "symmetry": "B1", "area_percent_of_strongest": null, "kinetic_energy_and_motion": "Gd 78%, Y 16%"}, {"frequency_cm-1": 113, "symmetry": "B2", "area_percent_of_strongest": null, "kinetic_energy_and_motion": "Gd 97%"}, {"frequency_cm-1": 114, "symmetry": "B3", "area_percent_of_strongest": null, "kinetic_energy_and_motion": "Gd 95%"}, {"frequency_cm-1": 115, "symmetry": "B1", "area_percent_of_strongest": null, "kinetic_energy_and_motion": "Gd 89%"}, {"frequency_cm-1": 120, "symmetry": "A", "area_percent_of_strongest": null, "kinetic_energy_and_motion": "Gd 88%"}, {"frequency_cm-1": 123, "symmetry": "B2", "area_percent_of_strongest": null, "kinetic_energy_and_motion": "Gd 97%"}, {"frequency_cm-1": 125, "symmetry": "B3", "area_percent_of_strongest": null, "kinetic_energy_and_motion": "Gd 94%"}, {"frequency_cm-1": 127, "symmetry": "B1", "area_percent_of_strongest": null, "kinetic_energy_and_motion": "Gd 92%"}, {"frequency_cm-1": 132, "symmetry": "B1", "area_percent_of_strongest": null, "kinetic_energy_and_motion": "Gd 90%"}, {"frequency_cm-1": 133, "symmetry": "B3", "area_percent_of_strongest": null, "kinetic_energy_and_motion": "Gd 95%"}, {"frequency_cm-1": 134, "symmetry": "B1", "area_percent_of_strongest": null, "kinetic_energy_and_motion": "Gd 96%"}, {"frequency_cm-1": 134, "symmetry": "B2", "area_percent_of_strongest": null, "kinetic_energy_and_motion": "Gd 96%"}, {"frequency_cm-1": 139, "symmetry": "B2", "area_percent_of_strongest": null, "kinetic_energy_and_motion": "Gd 88%"}, {"frequency_cm-1": 145, "symmetry": "B1", "area_percent_of_strongest": null, "kinetic_energy_and_motion": "Gd 91%"}, {"frequency_cm-1": 145, "symmetry": "A", "area_percent_of_strongest": null, "kinetic_energy_and_motion": "Gd 96%"}, {"frequency_cm-1": 146, "symmetry": "B2", "area_percent_of_strongest": null, "kinetic_energy_and_motion": "Gd 88%"}, {"frequency_cm-1": 146, "symmetry": "B3", "area_percent_of_strongest": null, "kinetic_energy_and_motion": "Gd 78%, Y 17%"}, {"frequency_cm-1": 155, "symmetry": "A", "area_percent_of_strongest": null, "kinetic_energy_and_motion": "Gd 83%"}, {"frequency_cm-1": 167, "symmetry": "B3", "area_percent_of_strongest": null, "kinetic_energy_and_motion": "Gd 53%, Y 43%"}, {"frequency_cm-1": 173, "symmetry": "A", "area_percent_of_strongest": null, "kinetic_energy_and_motion": "Gd 92%"}, {"frequency_cm-1": 177, "symmetry": "B1", "area_percent_of_strongest": null, "kinetic_energy_and_motion": "Gd 93%"}, {"frequency_cm-1": 178, "symmetry": "B3", "area_percent_of_strongest": null, "kinetic_energy_and_motion": "Gd 81%"}, {"frequency_cm-1": 178, "symmetry": "B2", "area_percent_of_strongest": null, "kinetic_energy_and_motion": "Gd 93%"}, {"frequency_cm-1": 179, "symmetry": "B2", "area_percent_of_strongest": null, "kinetic_energy_and_motion": "Gd 94%"}, {"frequency_cm-1": 179, "symmetry": "A", "area_percent_of_strongest": null, "kinetic_energy_and_motion": "Gd 96%"}, {"frequency_cm-1": 180, "symmetry": "B3", "area_percent_of_strongest": null, "kinetic_energy_and_motion": "Gd 93%"}, {"frequency_cm-1": 188, "symmetry": "B2", "area_percent_of_strongest": null, "kinetic_energy_and_motion": "Gd 69%, Y 25%"}, {"frequency_cm-1": 192, "symmetry": "B1", "area_percent_of_strongest": null, "kinetic_energy_and_motion": "Gd 74%, Y 21%"}, {"frequency_cm-1": 198, "symmetry": "B3", "area_percent_of_strongest": null, "kinetic_energy_and_motion": "Y 46%, Gd 45%"}, {"frequency_cm-1": 198, "symmetry": "A", "area_percent_of_strongest": null, "kinetic_energy_and_motion": "Y 60%, Gd 31%"}, {"frequency_cm-1": 207, "symmetry": "B1", "area_percent_of_strongest": null, "kinetic_energy_and_motion": "Y 60%, Gd 27%"}, {"frequency_cm-1": 230, "symmetry": "B2", "area_percent_of_strongest": null, "kinetic_energy_and_motion": "Gd 69%, Y 27%"}, {"frequency_cm-1": 232, "symmetry": "B1", "area_percent_of_strongest": null, "kinetic_energy_and_motion": "Gd 63%, Y 33%"}, {"frequency_cm-1": 234, "symmetry": "B3", "area_percent_of_strongest": null, "kinetic_energy_and_motion": "Gd 61%, Y 33%"}, {"frequency_cm-1": 262, "symmetry": "B1", "area_percent_of_strongest": null, "kinetic_energy_and_motion": "O 86%; stretches Gd–O"}, {"frequency_cm-1": 263, "symmetry": "B2", "area_percent_of_strongest": null, "kinetic_energy_and_motion": "O 88%; stretches Gd–O"}, {"frequency_cm-1": 264, "symmetry": "B3", "area_percent_of_strongest": null, "kinetic_energy_and_motion": "O 86%; stretches Gd–O"}, {"frequency_cm-1": 283, "symmetry": "A", "area_percent_of_strongest": null, "kinetic_energy_and_motion": "O 95%; stretches Gd–O"}, {"frequency_cm-1": 286, "symmetry": "B2", "area_percent_of_strongest": null, "kinetic_energy_and_motion": "O 92%; stretches Gd–O"}, {"frequency_cm-1": 290, "symmetry": "B1", "area_percent_of_strongest": null, "kinetic_energy_and_motion": "O 92%; stretches Gd–O"}, {"frequency_cm-1": 290, "symmetry": "B3", "area_percent_of_strongest": null, "kinetic_energy_and_motion": "O 92%; stretches Gd–O"}, {"frequency_cm-1": 291, "symmetry": "B2", "area_percent_of_strongest": null, "kinetic_energy_and_motion": "O 97%"}, {"frequency_cm-1": 294, "symmetry": "B1", "area_percent_of_strongest": null, "kinetic_energy_and_motion": "O 95%; stretches Gd–O"}, {"frequency_cm-1": 296, "symmetry": "B3", "area_percent_of_strongest": null, "kinetic_energy_and_motion": "O 92%; stretches Gd–O"}, {"frequency_cm-1": 298, "symmetry": "B1", "area_percent_of_strongest": null, "kinetic_energy_and_motion": "O 97%"}, {"frequency_cm-1": 300, "symmetry": "B2", "area_percent_of_strongest": null, "kinetic_energy_and_motion": "O 97%; stretches Gd–O"}, {"frequency_cm-1": 300, "symmetry": "B3", "area_percent_of_strongest": null, "kinetic_energy_and_motion": "O 97%; stretches Gd–O"}, {"frequency_cm-1": 303, "symmetry": "B3", "area_percent_of_strongest": null, "kinetic_energy_and_motion": "O 95%; stretches Gd–O"}, {"frequency_cm-1": 303, "symmetry": "B1", "area_percent_of_strongest": null, "kinetic_energy_and_motion": "O 93%; stretches Gd–O"}, {"frequency_cm-1": 304, "symmetry": "B2", "area_percent_of_strongest": null, "kinetic_energy_and_motion": "O 95%; stretches Gd–O"}, {"frequency_cm-1": 308, "symmetry": "A", "area_percent_of_strongest": null, "kinetic_energy_and_motion": "O 98%"}, {"frequency_cm-1": 311, "symmetry": "A", "area_percent_of_strongest": null, "kinetic_energy_and_motion": "O 99%; stretches Gd–O"}, {"frequency_cm-1": 324, "symmetry": "B2", "area_percent_of_strongest": null, "kinetic_energy_and_motion": "O 98%; stretches Gd–O"}, {"frequency_cm-1": 325, "symmetry": "B1", "area_percent_of_strongest": null, "kinetic_energy_and_motion": "O 98%"}, {"frequency_cm-1": 326, "symmetry": "B3", "area_percent_of_strongest": null, "kinetic_energy_and_motion": "O 99%; stretches Gd–O"}, {"frequency_cm-1": 327, "symmetry": "A", "area_percent_of_strongest": null, "kinetic_energy_and_motion": "O 98%; stretches Gd–O"}, {"frequency_cm-1": 327, "symmetry": "B2", "area_percent_of_strongest": null, "kinetic_energy_and_motion": "O 98%; stretches Gd–O"}, {"frequency_cm-1": 328, "symmetry": "A", "area_percent_of_strongest": null, "kinetic_energy_and_motion": "O 98%; stretches Gd–O"}, {"frequency_cm-1": 329, "symmetry": "B3", "area_percent_of_strongest": null, "kinetic_energy_and_motion": "O 98%; stretches Gd–O"}, {"frequency_cm-1": 330, "symmetry": "B1", "area_percent_of_strongest": null, "kinetic_energy_and_motion": "O 97%; stretches Gd–O"}, {"frequency_cm-1": 335, "symmetry": "B2", "area_percent_of_strongest": null, "kinetic_energy_and_motion": "O 92%; stretches Gd–O"}, {"frequency_cm-1": 336, "symmetry": "B3", "area_percent_of_strongest": null, "kinetic_energy_and_motion": "O 92%; stretches Gd–O"}, {"frequency_cm-1": 337, "symmetry": "B1", "area_percent_of_strongest": null, "kinetic_energy_and_motion": "O 93%; stretches Gd–O"}, {"frequency_cm-1": 342, "symmetry": "A", "area_percent_of_strongest": null, "kinetic_energy_and_motion": "O 96%; stretches Gd–O"}, {"frequency_cm-1": 356, "symmetry": "B1", "area_percent_of_strongest": null, "kinetic_energy_and_motion": "O 96%; stretches Gd–O"}, {"frequency_cm-1": 359, "symmetry": "B2", "area_percent_of_strongest": null, "kinetic_energy_and_motion": "O 96%; stretches Gd–O"}, {"frequency_cm-1": 360, "symmetry": "A", "area_percent_of_strongest": null, "kinetic_energy_and_motion": "O 96%; stretches Gd–O"}, {"frequency_cm-1": 361, "symmetry": "B3", "area_percent_of_strongest": null, "kinetic_energy_and_motion": "O 94%; stretches Gd–O"}, {"frequency_cm-1": 361, "symmetry": "A", "area_percent_of_strongest": null, "kinetic_energy_and_motion": "O 97%; stretches Gd–O"}, {"frequency_cm-1": 363, "symmetry": "A", "area_percent_of_strongest": null, "kinetic_energy_and_motion": "O 96%; stretches Gd–O"}, {"frequency_cm-1": 369, "symmetry": "B3", "area_percent_of_strongest": null, "kinetic_energy_and_motion": "O 97%; stretches Gd–O"}, {"frequency_cm-1": 370, "symmetry": "A", "area_percent_of_strongest": null, "kinetic_energy_and_motion": "O 95%; stretches Gd–O"}, {"frequency_cm-1": 370, "symmetry": "B2", "area_percent_of_strongest": null, "kinetic_energy_and_motion": "O 97%; stretches Gd–O"}, {"frequency_cm-1": 372, "symmetry": "B1", "area_percent_of_strongest": null, "kinetic_energy_and_motion": "O 96%; stretches Gd–O"}, {"frequency_cm-1": 382, "symmetry": "B3", "area_percent_of_strongest": null, "kinetic_energy_and_motion": "O 99%"}, {"frequency_cm-1": 382, "symmetry": "B1", "area_percent_of_strongest": null, "kinetic_energy_and_motion": "O 98%; stretches Gd–O"}, {"frequency_cm-1": 383, "symmetry": "B2", "area_percent_of_strongest": null, "kinetic_energy_and_motion": "O 99%; stretches Gd–O"}, {"frequency_cm-1": 394, "symmetry": "A", "area_percent_of_strongest": null, "kinetic_energy_and_motion": "O 98%; stretches Gd–O"}, {"frequency_cm-1": 409, "symmetry": "B3", "area_percent_of_strongest": null, "kinetic_energy_and_motion": "O 98%; stretches Gd–O"}, {"frequency_cm-1": 409, "symmetry": "B2", "area_percent_of_strongest": null, "kinetic_energy_and_motion": "O 97%; stretches Gd–O"}, {"frequency_cm-1": 410, "symmetry": "B1", "area_percent_of_strongest": null, "kinetic_energy_and_motion": "O 98%; stretches Gd–O"}, {"frequency_cm-1": 415, "symmetry": "A", "area_percent_of_strongest": null, "kinetic_energy_and_motion": "O 97%; stretches Gd–O"}, {"frequency_cm-1": 423, "symmetry": "B3", "area_percent_of_strongest": null, "kinetic_energy_and_motion": "O 99%; stretches Gd–O"}, {"frequency_cm-1": 424, "symmetry": "B1", "area_percent_of_strongest": null, "kinetic_energy_and_motion": "O 99%; stretches Gd–O"}, {"frequency_cm-1": 426, "symmetry": "B2", "area_percent_of_strongest": null, "kinetic_energy_and_motion": "O 99%; stretches Gd–O"}, {"frequency_cm-1": 437, "symmetry": "B3", "area_percent_of_strongest": null, "kinetic_energy_and_motion": "O 99%; stretches Gd–O"}, {"frequency_cm-1": 438, "symmetry": "B2", "area_percent_of_strongest": null, "kinetic_energy_and_motion": "O 99%; stretches Gd–O"}, {"frequency_cm-1": 438, "symmetry": "B1", "area_percent_of_strongest": null, "kinetic_energy_and_motion": "O 99%; stretches Gd–O"}, {"frequency_cm-1": 449, "symmetry": "B3", "area_percent_of_strongest": null, "kinetic_energy_and_motion": "O 99%; stretches Gd–O"}, {"frequency_cm-1": 450, "symmetry": "B2", "area_percent_of_strongest": null, "kinetic_energy_and_motion": "O 99%; stretches Gd–O"}, {"frequency_cm-1": 451, "symmetry": "B1", "area_percent_of_strongest": null, "kinetic_energy_and_motion": "O 99%; stretches Gd–O"}, {"frequency_cm-1": 487, "symmetry": "A", "area_percent_of_strongest": null, "kinetic_energy_and_motion": "O 97%; stretches Gd–O"}, {"frequency_cm-1": 510, "symmetry": "B3", "area_percent_of_strongest": null, "kinetic_energy_and_motion": "O 97%; stretches Gd–O"}, {"frequency_cm-1": 512, "symmetry": "B2", "area_percent_of_strongest": null, "kinetic_energy_and_motion": "O 97%; stretches Gd–O"}, {"frequency_cm-1": 513, "symmetry": "B1", "area_percent_of_strongest": null, "kinetic_energy_and_motion": "O 97%; stretches Gd–O"}, {"frequency_cm-1": 534, "symmetry": "B2", "area_percent_of_strongest": null, "kinetic_energy_and_motion": "O 97%; stretches Gd–O"}, {"frequency_cm-1": 536, "symmetry": "B3", "area_percent_of_strongest": null, "kinetic_energy_and_motion": "O 97%; stretches Gd–O"}, {"frequency_cm-1": 537, "symmetry": "B1", "area_percent_of_strongest": null, "kinetic_energy_and_motion": "O 96%; stretches Gd–O"}, {"frequency_cm-1": 546, "symmetry": "A", "area_percent_of_strongest": null, "kinetic_energy_and_motion": "O 100%; stretches Gd–O"}, {"frequency_cm-1": 552, "symmetry": "A", "area_percent_of_strongest": null, "kinetic_energy_and_motion": "O 100%; stretches Gd–O"}, {"frequency_cm-1": 554, "symmetry": "A", "area_percent_of_strongest": null, "kinetic_energy_and_motion": "O 100%; stretches Gd–O"}, {"frequency_cm-1": 562, "symmetry": "A", "area_percent_of_strongest": null, "kinetic_energy_and_motion": "O 97%; stretches Gd–O"}, {"frequency_cm-1": 564, "symmetry": "A", "area_percent_of_strongest": null, "kinetic_energy_and_motion": "O 97%; stretches Gd–O"}, {"frequency_cm-1": 569, "symmetry": "B2", "area_percent_of_strongest": null, "kinetic_energy_and_motion": "O 97%; stretches Gd–O"}, {"frequency_cm-1": 570, "symmetry": "B1", "area_percent_of_strongest": null, "kinetic_energy_and_motion": "O 97%; stretches Gd–O"}, {"frequency_cm-1": 571, "symmetry": "B3", "area_percent_of_strongest": null, "kinetic_energy_and_motion": "O 97%; stretches Gd–O"}], "optical_modes_by_where_symmetry_allows_them": {"Raman": "27A", "Raman and infrared": "30B1 + 30B2 + 30B3"}, "mean_electronic_permittivity_in_PBEsol": null}, "ground_state": {"method": "r²SCAN", "program": "dft", "energy_above_hull_meV_per_atom": 1, "magnetic_order": "ferrimagnetic", "kind_of_order_is_decided_in_this_method": false}, "notes_on_the_results": {"notes": ["By the unsettled areas, the line of largest area, at 359 cm⁻¹ and of symmetry B2, has an efficiency of 120 × 10⁻⁹ per cm and steradian, and 23% of the area of all the transverse lines. Together, they have 514 × 10⁻⁹ per cm and steradian.", "The line at 361 cm⁻¹ is 99% as strong as the strongest, so a small error could make them change places.", "A spectrum might not resolve the strongest and the lines at 359.8, 360.6 and 361.0 cm⁻¹. As one line, they would have an efficiency of 255 × 10⁻⁹ per cm and steradian, but only vibrations that symmetry makes equal count as one line here.", "In the vibration at 359 cm⁻¹, with the largest move of an atom taken as 0.1 Å, the first-order changes of length include −0.03 to +0.03 Å for Y–O (2.26 to 2.36 Å long, and changing most at 2.27) and −0.10 to +0.10 Å for Gd–O (2.28 to 2.39 Å long, and changing most at 2.30).", "For the three strongest lines by the unsettled areas, the sites with at least 15% of the kinetic energy are: O3 (28%), O4 (23%) and O5 (15%) in the B2 line at 359 cm⁻¹; O2 (26%) and O1 (21%) in the B3 line at 361 cm⁻¹; O5 (30%), O6 (24%) and O2 (16%) in the B1 line at 356 cm⁻¹. An element's sites are numbered in the structure's order.", "Polar modes are given at their transverse frequencies, with only the Raman area that is scattered within about 15 cm⁻¹ of those. Their longitudinal and oblique waves scatter at other frequencies, up to 576 cm⁻¹, and are left out of the lines, the total and the shares.", "A separate calculation of its harmonic spectrum, by frozen waves, found no imaginary mode at its own wavevectors.", "The remaining notes are on the crystal's structure and ground state.", "The magnetic order is undecided, since the lowest states are too close to rank with confidence."]}, "run_times": {"this_property": ["r²SCAN finite-difference Γ-point phonons with their ground state (40 atoms, 3×3×3 k-mesh, spin-polarised): 92 min on 16 vCPUs (AMD EPYC).", "PBEsol single point, 4 runs (40 atoms, spin-polarised): from 26 s (3×3×3 k-mesh) to 62 s (72 k-points) on 16 vCPUs (Intel Xeon), summing to 2.5 min.", "PBEsol DFPT Raman tensors and χ⁽²⁾ with their ground state (40 atoms, 2×2×2 k-mesh, 4×4×4 k-mesh for the field's response in a reduced basis, spin-polarised): 91 min on 32 vCPUs (Intel Xeon).", "PBEsol DFPT permittivity and Born charges with their ground state (40 atoms, 3×3×3 k-mesh, further k-points of its own for the field's response, spin-polarised): 3.1 min on 16 vCPUs (Intel Xeon).", "PBEsol single point with band energies, 2 runs (40 atoms, 72 k-points, spin-polarised): 73 s (bands at 8 k-points) and 2.2 min (bands at 38 k-points) on 16 vCPUs (Intel Xeon).", "Together these used 76 vCPU-hours."]}}